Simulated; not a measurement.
{"formula": "CdAlSbTe", "space_group": "R3m", "property": "Seebeck coefficient against doping and temperature", "of": {"carriers": "electrons"}, "method": {"name": "Boltzmann equation at a constant relaxation time, on r²SCAN's bands with spin–orbit coupling and without rVV10", "program": "The DFT code and BoltzTraP2 26.3.1"}, "notes": ["BoltzTraP2 interpolated the bands from 243 k-points that symmetry leaves distinct, and misses further points near the edges by about 1 meV.", "Each mass is that of one parabolic band with as many electrons and the same conductivity or Seebeck coefficient.", "The values without an axis are for grains of all orientations side by side.", "While one sign of carrier conducts, the coefficient depends on how the relaxation time changes with energy, and not on its length. The second set of values has scattering in proportion to the density of states, which in doped crystals missed measurements by more, nearly always falling short, and sometimes had the wrong sign.", "Doping only moves the Fermi level in the static crystal's bands, which is crude at 10²¹ per cm³. Phonon drag and polarons are left out, and whether the crystal can be so doped or so heated isn't calculated.", "The remaining notes are on the crystal's structure and ground state.", "The gap in r²SCAN+rVV10 is typically 20 to 30% too narrow, by our tests.", "With spin–orbit coupling a gap in r²SCAN+rVV10 is usually too narrow, so it needn't be nearer the real one than the gap without."], "caution": "Some of these results are doubtful; see the notes after them.", "values": {"net_doping_per_cm3": [1e+18, 1e+19, 1e+20, 1e+21], "seebeck_coefficient_microvolt_per_K": {"300 K": [-210, -86, -91, null], "600 K": [-368, -224, -161, null], "900 K": [-528, -350, -223, -116]}, "seebeck_coefficient_with_scattering_by_density_of_states_microvolt_per_K": {"300 K": [-157, -22, 21, null], "600 K": [-249, -78, 28, null], "900 K": [-340, -153, -12, -16]}, "seebeck_coefficient_by_axis_microvolt_per_K": {"a": {"300 K": [-212, -89, -95, null], "600 K": [-375, -231, -167, null], "900 K": [-538, -359, -229, -115]}, "c": {"300 K": [-206, -79, -79, null], "600 K": [-350, -203, -140, null], "900 K": [-499, -321, -202, -119]}}, "conductivity_over_relaxation_time_1e18_per_ohm_m_s": {"300 K": [0.25, 2.1, 13, null], "600 K": [0.19, 1.7, 12, null], "900 K": [0.14, 1.3, 11, 78]}, "conductivity_over_relaxation_time_by_axis_1e18_per_ohm_m_s": {"a": {"300 K": [0.26, 2.2, 14, null], "600 K": [0.21, 1.8, 14, null], "900 K": [0.15, 1.5, 12, 95]}, "c": {"300 K": [0.22, 1.7, 9.3, null], "600 K": [0.16, 1.3, 8.0, null], "900 K": [0.1, 0.93, 6.9, 44]}}, "undoped_seebeck_coefficient_microvolt_per_K": {"900 K": -420}, "undoped_seebeck_coefficient_with_scattering_by_density_of_states_microvolt_per_K": {"900 K": -680}, "undoped_seebeck_coefficient_by_axis_microvolt_per_K": {"a": {"900 K": -414}, "c": {"900 K": -441}}, "undoped_conductivity_over_relaxation_time_1e18_per_ohm_m_s": {"900 K": 0.0012}, "undoped_conductivity_over_relaxation_time_by_axis_1e18_per_ohm_m_s": {"a": {"900 K": 0.0014}, "c": {"900 K": 0.00085}}, "undoped_carriers_of_each_sign_per_cm3": {"900 K": 6300000000000000.0}, "fermi_level_above_the_conduction_band_bottom_eV": {"300 K": [0.01, 0.14, 0.29, null], "600 K": [-0.06, 0.08, 0.25, null], "900 K": [-0.19, -0.01, 0.2, 0.48]}, "conductivity_mass_in_electron_masses": {"300 K": [0.11, 0.14, 0.22, null], "600 K": [0.15, 0.17, 0.24, null], "900 K": [0.21, 0.22, 0.27, 0.36]}, "seebeck_mass_in_electron_masses": {"300 K": [0.11, 0.14, 0.7, null], "600 K": [0.19, 0.27, 0.73, null], "900 K": [0.44, 0.51, 0.84, 1.4]}, "highest_power_factor_over_relaxation_time_1e10_W_per_m_K2_s": {"300 K": 13, "600 K": 51, "900 K": 100}, "doping_at_that_power_factor_per_cm3": {"300 K": 8e+20, "600 K": 9e+20, "900 K": 1e+21}, "seebeck_coefficient_at_that_power_factor_microvolt_per_K": {"300 K": -42, "600 K": -82, "900 K": -116}, "with_a_coefficient_of_at_least_100_microvolt_per_K": {"highest_power_factor_over_relaxation_time_1e10_W_per_m_K2_s": {"300 K": 8.9, "600 K": 45}, "doping_at_that_power_factor_per_cm3": {"300 K": 7e+19, "600 K": 5e+20}, "seebeck_coefficient_at_that_power_factor_microvolt_per_K": {"300 K": -100, "600 K": -101}}, "gap_of_these_bands_eV": 1.29}, "structure": {"cell": {"a": 4.44, "c": 22.177}, "sites": [["Cd", "3a", 0, 0, 0], ["Al", "3a", 0, 0, 0.4946], ["Sb", "3a", 0, 0, 0.1249], ["Te", "3a", 0, 0, 0.614]], "relaxed_in": "r²SCAN+rVV10", "starting_structure": "a calculated one from the Materials Project"}, "ground_state": {"method": "r²SCAN+rVV10", "program": "dft", "energy_above_hull_meV_per_atom": 15, "magnetic_order": "none"}, "notes_on_the_results": {"notes": ["The bands have a gap of 1.29 eV, against a gap of 1.52 eV without spin–orbit coupling.", "Within 0.3 eV of their bottom, the conduction bands have minima at Γ (one valley) and at the zone-boundary point k = (0, 0.5, 1) (3 valleys, 0.23 eV higher). Here k is in the reciprocal axes of the conventional cell. Valleys with a barrier of under 15 meV between them count as one.", "The undoped values hang on the gap, and the coefficient above all on the assumption that electrons and holes have the same relaxation time. At 900 K they hold only for a perfect crystal, since a real one's defects can outnumber so few carriers. At 300 and 600 K the gap is too wide for the sums to give them.", "A null Seebeck coefficient at one doping is where the Fermi level would lie over 0.5 eV beyond the gap, which wasn't calculated.", "The highest power factor is sought among the dopings of 10¹⁷ to 10²¹ per cm³ that give the coefficient the carriers' own sign, and leave the Fermi level within 0.5 eV of the gap. At 300, 600 and 900 K it is still rising at one of those limits. At 300 and 600 K its coefficient is under 100 μV/K in size, so the carriers' own conduction of heat would leave a poor thermoelectric."], "on_the_method": {"known_error": "In our only tests with gaps over 1 eV in r²SCAN, on three oxides and TiCoSb, whose gaps reach 2.2 eV, it fell short of all 14 measured coefficients, typically by a third."}}, "run_times": {"this_property": ["r²SCAN single point, 2 runs (4 atoms): 2 s (75 k-points) and 7 s (338 k-points) on 4 vCPUs.", "r²SCAN single point with band energies, 2 runs (4 atoms, 75 k-points): 3 s (bands at 3 k-points) and 6 s (bands at 68 k-points) on 4 vCPUs (AMD EPYC).", "r²SCAN+SOC single point with band energies, 2 runs (4 atoms, 75 k-points): 15 s (bands at 18 k-points) and 24 s (bands at 42 k-points) on 4 vCPUs (AMD EPYC).", "r²SCAN+SOC single point with band energies, 2 runs (4 atoms, 75 k-points): 14 s (bands at 90 k-points) and 15 s (bands at 125 k-points) on 16 vCPUs (AMD EPYC).", "BoltzTraP2, band interpolation and Boltzmann transport (4 atoms, 14 bands, 243 irreducible k-points): 34 s on 4 vCPUs (AMD EPYC).", "BoltzTraP2, band interpolation and search for valleys (4 atoms, 14 bands, 243 irreducible k-points): 24 s on 4 vCPUs (AMD EPYC).", "Together these used 15 vCPU-minutes."]}}